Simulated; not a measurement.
{"material": "amorphous SiO₂/largely crystalline HfO₂ with an oxide layer of 75% Nd and 25% In", "family": "dipole layers between amorphous silica and largely crystalline hafnia", "design": {"dopant": "In", "codopant": "Nd", "share": 75}, "added_cations_1e14_per_cm2": {"In": 1.81, "Nd": 5.44}, "method": "Learned potentials made this structure. NEP89 quenched the two films, and PET-MAD relaxed them, and then, with every mass set to 25 u, melted the middle of the stack at 5000 K, held it at 3200 K for 4.5 ps, cooled it to 1400 K in 9 ps and then to 100 K, and relaxed it. r²SCAN in our DFT code at 500 eV (PAW, Γ point, dipole correction) then relaxed it for up to 12 steps, towards 0.12 eV/Å. Atoms tagged 0 stayed where the potentials put them, and those tagged 2 moved as one body. The undoped stacks' and crystalline oxides' values were calculated beforehand in our DFT code, with the same PAW files. A threshold shift is the vacuum step of a blank, which is the same stack with a layer of HfO₂, less this stack's. The learned potential is poor for open 4f shells, so it melted La in place of Nd, and only the DFT relaxation tells the two apart. There Nd is trivalent, with its 4f electrons held in the core, so their levels are left out of the gap.", "check_against_measurements": "This method missed its check: for six elements, differences between mean shifts were 0.32 V off, where 0.25 was allowed and predicting no change gives 0.44. That supports a large change's direction, and not its size. The other quantities are unchecked. No measured shift was compared for In. No measured shift was compared for Nd.", "limits": "There is no silicon channel, gate metal or fixed charge, and the layer was put at the interface by hand. The potentials have no explicit long-range electrostatics. PET-MAD's energies favour large dipoles more than r²SCAN's do, so it probably exaggerates differences between layers. The slab's free faces can set its gap. The melt's height is fixed by an assumed volume for each oxide, which the added thickness mostly repeats.", "note": "This is one small glass. Its step scatters from glass to glass by 0.6 to 1.2 V, depending on the layer, so only the mean of many is a prediction. A state's shares are as our DFT code divides it among the atoms, and another division would give other shares.", "caution": "Some of these results are doubtful; see the notes after them.", "zero_of_the_shifts": "The blank only adds HfO₂ to HfO₂, which should shift nothing, yet its vacuum step lies 0.26 ± 0.05 V from that of the stack with no layer, for an unknown cause. So the zero of these shifts is unsure by about that much, and those from the blank were mostly more negative than the measured ones.", "threshold_shift_of_all_cells_V": {"mean": -0.506, "standard_error": 0.07, "cells": 128, "mean_from_the_stack_with_no_layer": -0.242}, "r2SCAN": {"vacuum_step_hafnia_less_silica_eV": -0.343, "slab_gap_eV": 3.221, "highest_filled_state_shares": {"Si": 0.0, "O": 0.95, "Hf": 0.04, "Nd": 0.0, "In": 0.01}, "lowest_empty_state_shares": {"Si": 0.05, "O": 0.55, "Hf": 0.03, "Nd": 0.11, "In": 0.26}, "threshold_shift_V": -2.059, "largest_force_left_eV_per_angstrom": 0.202, "dopants": {"In": {"effective_coordination_number": 4.31, "oxygen_bond_angstrom": 2.118, "share_of_its_oxygens_on_Si": 0.14, "share_of_its_oxygens_on_Hf": 0.71}, "Nd": {"effective_coordination_number": 5.55, "oxygen_bond_angstrom": 2.402, "share_of_its_oxygens_on_Si": 0.58, "share_of_its_oxygens_on_Hf": 0.46}}, "Si_O_Si_bridges": 42, "oxygens_on_one_Si": 12, "O_O_bonds": 0}, "structure_from_the_learned_potentials": {"cell_angstrom": [10.5, 10.5, 29.0], "elements": "Si O O O O O Si Si Si O O Si O O O O Si O Si O O Si Si O O O Si O O Si O O Si Si O Si O Si O O Si Si Si O O O O O Si O O O O O O O O O Si O O O Si O Si O Si O O O Si O Hf Hf Hf O O O O O O O O O O O O Hf Hf Hf O O Hf Hf Hf O Hf Hf O Hf Hf O O O O O Hf O O O Hf Hf O Hf O O O Hf O Hf O O O O O O O O Hf O O O O O O Hf Hf Hf O Hf O O O O O Nd In O O O Nd O Nd O O O O O Nd In Nd O O Nd", "tags": "11100010111010010101100000010100011110001100100101010010101101101001010122221122211221111112112221212121112211112111221221111222221221212221112211111111111111111111", "positions_angstrom": [[10.139, 5.006, 10.985], [9.083, 5.303, 9.76], [4.195, 0.524, 9.659], [1.648, 9.165, 5.535], [3.771, 7.743, 5.157], [7.476, 1.032, 5.798], [0.892, 2.379, 11.992], [8.667, 5.42, 8.211], [3.937, 5.258, 13.066], [2.231, 1.753, 11.278], [4.691, 2.532, 11.252], [5.131, 8.196, 5.944], [8.896, 9.205, 15.079], [7.151, 5.95, 8.091], [3.136, 3.356, 7.1], [4.207, 0.116, 12.207], [9.757, 3.975, 6.189], [2.775, 1.826, 15.153], [4.71, 3.02, 7.073], [6.717, 1.575, 10.013], [2.148, 4.436, 9.189], [0.182, 9.459, 6.151], [2.316, 7.725, 5.854], [6.136, 0.165, 7.82], [9.752, 8.157, 5.814], [8.655, 4.036, 7.378], [6.038, 0.501, 6.261], [3.056, 6.409, 13.733], [9.465, 2.635, 5.384], [2.484, 5.611, 10.303], [4.958, 1.707, 6.134], [1.26, 6.576, 5.434], [10.224, 6.617, 5.999], [3.736, 1.221, 11.064], [1.687, 4.325, 15.584], [5.812, 2.948, 10.094], [6.503, 10.403, 13.276], [5.891, 5.716, 7.102], [1.317, 1.88, 8.402], [0.708, 3.971, 6.906], [5.843, 0.326, 9.41], [2.348, 3.28, 14.616], [0.189, 0.71, 8.561], [9.818, 6.382, 7.57], [10.444, 1.151, 12.416], [0.458, 9.828, 7.727], [9.933, 0.17, 5.435], [6.467, 4.337, 10.458], [9.016, 1.282, 6.152], [0.125, 3.438, 11.017], [6.062, 6.858, 5.928], [10.408, 0.183, 10.07], [9.345, 1.273, 7.772], [4.539, 5.926, 7.994], [3.234, 7.005, 9.784], [2.402, 7.455, 7.464], [6.168, 9.63, 10.508], [9.585, 5.311, 5.261], [0.069, 10.194, 11.652], [3.734, 3.808, 13.863], [4.741, 8.423, 7.515], [5.373, 8.133, 12.498], [9.214, 8.388, 13.671], [5.104, 2.772, 8.617], [5.654, 9.654, 12.115], [5.697, 9.625, 5.438], [1.774, 3.389, 7.971], [0.994, 5.928, 10.9], [5.662, 4.224, 6.503], [1.266, 3.215, 13.334], [3.788, 7.325, 8.27], [9.341, 9.242, 12.262], [4.383, 4.527, 23.403], [7.883, 9.78, 23.421], [6.132, 1.863, 22.306], [7.883, 0.748, 22.029], [4.335, 6.943, 18.19], [6.1, 2.031, 20.163], [6.134, 8.485, 23.79], [4.384, 3.274, 21.818], [7.886, 8.529, 21.836], [6.216, 7.458, 20.191], [2.627, 4.581, 20.055], [6.13, 5.674, 23.836], [6.129, 0.429, 23.842], [1.024, 7.387, 18.149], [2.581, 2.086, 20.233], [2.568, 5.813, 18.537], [4.426, 8.35, 19.61], [5.76, 5.366, 17.653], [8.054, 10.497, 19.208], [4.383, 0.747, 22.021], [9.661, 6.114, 18.405], [0.87, 3.401, 19.734], [4.382, 9.781, 23.418], [0.882, 0.748, 22.022], [0.882, 4.529, 23.408], [7.789, 3.746, 19.76], [4.385, 8.527, 21.834], [6.269, 0.945, 18.375], [7.881, 4.527, 23.406], [8.511, 4.098, 14.715], [2.632, 0.431, 23.839], [5.783, 9.487, 18.599], [5.892, 4.516, 19.578], [9.575, 4.688, 19.954], [2.634, 7.117, 22.315], [9.629, 3.235, 23.781], [0.179, 9.845, 18.274], [0.161, 7.755, 14.095], [4.219, 3.176, 19.634], [1.11, 8.661, 19.679], [9.636, 8.488, 23.792], [7.813, 8.579, 19.584], [9.944, 6.471, 16.352], [0.9, 2.072, 18.211], [7.883, 6.003, 22.023], [9.632, 1.866, 22.31], [6.176, 6.736, 16.128], [9.634, 7.118, 22.316], [2.634, 5.676, 23.836], [2.832, 9.619, 19.207], [6.53, 0.923, 16.29], [9.634, 7.542, 20.11], [3.931, 4.416, 17.886], [2.634, 3.236, 23.774], [0.878, 3.275, 21.824], [9.634, 0.43, 23.843], [2.633, 1.864, 22.304], [7.882, 3.275, 21.821], [2.62, 7.25, 20.176], [9.632, 5.676, 23.836], [0.884, 6.0, 22.022], [4.346, 9.927, 15.15], [0.883, 8.526, 21.834], [9.624, 1.103, 18.345], [0.882, 9.782, 23.417], [6.133, 7.118, 22.314], [6.131, 3.233, 23.775], [10.299, 8.47, 16.438], [7.817, 5.266, 18.188], [0.814, 4.851, 18.22], [4.384, 6.0, 22.017], [2.633, 8.488, 23.788], [9.649, 2.137, 20.178], [5.035, 1.472, 14.469], [6.929, 5.408, 14.766], [9.245, 5.446, 12.227], [6.16, 3.947, 16.18], [5.592, 5.392, 13.117], [0.011, 5.359, 14.41], [1.532, 9.273, 15.911], [2.436, 0.562, 17.241], [1.452, 9.493, 11.997], [4.432, 1.699, 18.161], [3.459, 5.078, 11.491], [7.951, 7.322, 13.604], [9.434, 1.296, 16.419], [2.6, 8.711, 13.807], [7.94, 2.63, 16.058], [6.981, 6.336, 11.475], [8.59, 8.027, 17.842], [7.84, 2.446, 18.212], [6.449, 8.943, 15.385]]}, "structure_after_r2SCAN": {"cell_angstrom": [10.5, 10.5, 29.0], "elements": "Si O O O O O Si Si Si O O Si O O O O Si O Si O O Si Si O O O Si O O Si O O Si Si O Si O Si O O Si Si Si O O O O O Si O O O O O O O O O Si O O O Si O Si O Si O O O Si O Hf Hf Hf O O O O O O O O O O O O Hf Hf Hf O O Hf Hf Hf O Hf Hf O Hf Hf O O O O O Hf O O O Hf Hf O Hf O O O Hf O Hf O O O O O O O O Hf O O O O O O Hf Hf Hf O Hf O O O O O Nd In O O O Nd O Nd O O O O O Nd In Nd O O Nd", "tags": "11100010111010010101100000010100011110001100100101010010101101101001010122221122211221111112112221212121112211112111221221111222221221212221112211111111111111111111", "positions_angstrom": [[10.115, 4.993, 10.977], [9.127, 5.278, 9.722], [4.185, 0.554, 9.634], [1.648, 9.165, 5.535], [3.771, 7.743, 5.157], [7.476, 1.032, 5.798], [0.939, 2.372, 12.033], [8.667, 5.42, 8.211], [4.042, 5.16, 12.914], [2.259, 1.822, 11.248], [4.749, 2.544, 11.225], [5.131, 8.196, 5.944], [8.844, 8.988, 14.838], [7.151, 5.95, 8.091], [3.136, 3.356, 7.1], [4.198, 0.146, 12.166], [9.757, 3.975, 6.189], [2.865, 1.794, 15.09], [4.71, 3.02, 7.073], [6.732, 1.535, 9.996], [2.083, 4.466, 9.158], [0.182, 9.459, 6.151], [2.316, 7.725, 5.854], [6.136, 0.165, 7.82], [9.752, 8.157, 5.814], [8.655, 4.036, 7.378], [6.038, 0.501, 6.261], [3.072, 6.264, 13.55], [9.465, 2.635, 5.384], [2.471, 5.597, 10.286], [4.958, 1.707, 6.134], [1.26, 6.576, 5.434], [10.224, 6.617, 5.999], [3.753, 1.269, 11.041], [2.04, 4.465, 15.508], [5.865, 2.936, 10.068], [6.507, 10.3, 13.15], [5.891, 5.716, 7.102], [1.317, 1.88, 8.402], [0.708, 3.971, 6.906], [5.822, 0.317, 9.396], [2.559, 3.267, 14.583], [0.189, 0.71, 8.561], [9.818, 6.382, 7.57], [10.52, 1.127, 12.438], [0.458, 9.828, 7.727], [9.933, 0.17, 5.435], [6.564, 4.313, 10.352], [9.016, 1.282, 6.152], [0.12, 3.443, 11.11], [6.062, 6.858, 5.928], [10.402, 0.242, 10.057], [9.345, 1.273, 7.772], [4.539, 5.926, 7.994], [3.209, 7.006, 9.775], [2.402, 7.455, 7.464], [6.108, 9.564, 10.436], [9.585, 5.311, 5.261], [0.115, 10.202, 11.603], [3.89, 3.72, 13.725], [4.741, 8.423, 7.515], [5.159, 8.134, 12.412], [9.158, 8.303, 13.384], [5.104, 2.772, 8.617], [5.58, 9.628, 12.032], [5.697, 9.625, 5.438], [1.774, 3.389, 7.971], [0.999, 5.894, 10.961], [5.662, 4.224, 6.503], [1.38, 3.198, 13.375], [3.788, 7.325, 8.27], [9.343, 9.264, 12.071], [4.418, 4.092, 22.822], [7.918, 9.344, 22.841], [6.167, 1.427, 21.726], [7.918, 0.312, 21.448], [4.31, 6.421, 17.54], [6.154, 1.616, 19.6], [6.169, 8.05, 23.21], [4.419, 2.839, 21.238], [7.921, 8.094, 21.255], [6.235, 6.965, 19.603], [2.68, 4.132, 19.186], [6.165, 5.239, 23.255], [6.164, -0.007, 23.262], [1.046, 6.929, 17.525], [2.647, 1.659, 19.662], [2.545, 5.206, 17.518], [4.428, 7.788, 19.007], [5.816, 4.924, 17.075], [8.129, 10.069, 18.686], [4.418, 0.311, 21.44], [9.638, 5.697, 17.907], [0.894, 3.001, 19.173], [4.417, 9.346, 22.837], [0.917, 0.313, 21.441], [0.917, 4.093, 22.828], [7.824, 3.306, 19.204], [4.42, 8.091, 21.254], [6.366, 0.474, 17.889], [7.916, 4.092, 22.826], [8.856, 3.846, 14.334], [2.668, -0.004, 23.258], [5.861, 8.996, 18.04], [5.917, 4.087, 18.981], [9.561, 4.294, 19.466], [2.669, 6.682, 21.735], [9.664, 2.8, 23.201], [0.241, 9.417, 17.775], [0.074, 7.568, 13.734], [4.263, 2.727, 19.014], [1.191, 8.142, 19.121], [9.671, 8.052, 23.211], [7.812, 8.166, 19.055], [9.862, 6.125, 15.837], [0.976, 1.651, 17.699], [7.918, 5.567, 21.442], [9.667, 1.43, 21.73], [6.297, 6.368, 15.674], [9.669, 6.683, 21.736], [2.669, 5.24, 23.256], [2.905, 9.13, 18.626], [6.716, 0.489, 15.877], [9.682, 7.107, 19.562], [4.084, 3.858, 17.137], [2.669, 2.8, 23.193], [0.913, 2.84, 21.244], [9.669, -0.005, 23.262], [2.668, 1.429, 21.724], [7.917, 2.84, 21.241], [2.653, 6.779, 19.593], [9.667, 5.24, 23.256], [0.919, 5.565, 21.442], [4.284, 9.735, 15.0], [0.918, 8.09, 21.254], [9.709, 0.683, 17.811], [0.918, 9.347, 22.837], [6.168, 6.682, 21.734], [6.166, 2.798, 23.195], [10.334, 8.124, 16.019], [7.866, 4.774, 17.574], [0.679, 4.382, 17.645], [4.419, 5.565, 21.437], [2.668, 8.052, 23.208], [9.679, 1.726, 19.612], [5.094, 1.345, 14.49], [7.273, 5.129, 14.386], [9.16, 5.468, 12.157], [6.34, 3.466, 15.51], [5.675, 5.37, 12.889], [0.229, 5.263, 14.048], [1.579, 8.927, 15.472], [2.522, 0.109, 16.811], [1.5, 9.489, 11.861], [4.53, 1.232, 17.564], [3.512, 4.98, 11.354], [7.809, 7.368, 13.225], [9.627, 0.943, 15.887], [2.748, 8.568, 13.53], [8.172, 2.272, 15.529], [6.923, 6.366, 11.299], [8.612, 7.614, 17.356], [7.922, 2.007, 17.666], [6.426, 8.662, 15.051]]}, "notes_on_the_results": {"known_limit": "Where our DFT code holds a lanthanide's 4f shell in the core, it uses pslibrary's PAW files with an added f projector. That projector was set by agreement with VASP, so a repeat in VASP isn't wholly independent. "}, "run_times": ["melt and quench of 2 cells with the learned potential PET-MAD, 64 runs (164 atoms): 2,383 to 6,488 s each on 4 vCPUs (AMD EPYC, Intel Xeon).", "r²SCAN relaxation in our DFT code, 128 runs (164 atoms): 178 to 1,226 s each on 16 vCPUs (AMD EPYC, Intel Xeon).", "HSE06 single point in our DFT code, 4 runs (164 atoms): 500 to 1,017 s each on 16 vCPUs (AMD EPYC, Intel Xeon)."]}